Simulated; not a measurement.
{"formula": "GdCrCl6", "space_group": "C2", "property": "magnetic ordering temperature, exchange couplings and magnons", "method": {"name": "r²SCAN+U+rVV10 (U = 1 eV on Cr) fit to collinear orders' energies, with a classical Monte Carlo", "program": "The DFT code and UppASD 6.0.2", "known_error": "On oxides and fluorides with a U it was mostly too low, and came within a quarter of the measured ordering temperature for 7 of 9 in our first test but only 1 of 11 in a second, where it gave 0.1 to 2 times the measured one, and it was far too high for a ferromagnetic iodide."}, "notes": ["These values belong to the calculated collinear order, which may well not be the real one, and another order would have others.", "The couplings are from the energies of collinear orders, with the relaxed crystal held. 15 runs were made, in cells of up to 32 atoms. The k-meshes have 12 to 40 points.", "The model leaves out anisotropy, which can hold a collinear order against a small gain.", "The Curie–Weiss temperature is much rougher than an ordering temperature, and can have the wrong sign where couplings compete.", "A coupling's neighbours are the number of such pairs that an atom of its first site has, on average.", "With a U the couplings and magnons may still be too strong. Classical spins order too low, which can hide that in the temperature.", "The remaining notes are on the crystal's structure and ground state.", "In our tests on five chlorides and bromides, the gap in r²SCAN with a U was up to 1.5 eV too narrow.", "r²SCAN+U+rVV10 can choose the wrong magnetic order, or give one to a crystal that really has none."], "caution": "Some of these results are doubtful; see the notes after them.", "values": {"curie_temperature_K": null, "mean_field_temperature_K": null, "curie_weiss_temperature_K": -4.1, "model_keeps_the_order": false, "magnon_bandwidth_meV": null, "mean_spins_with_what_they_induce_μB": {"Gd": 7.0, "Cr": 3.0}, "chief_couplings": [{"pair": "Gd–Cr", "distance_Å": 3.71, "neighbours": 1, "spins": "opposed", "J_meV": -0.65}, {"pair": "Gd–Cr", "distance_Å": 3.73, "neighbours": 2, "spins": "opposed", "J_meV": -0.45}, {"pair": "Gd–Cr", "distance_Å": 6.19, "neighbours": 2, "spins": "opposed", "J_meV": 0.02}, {"pair": "Cr–Cr", "distance_Å": 6.19, "neighbours": 2, "spins": "parallel", "J_meV": -0.08}, {"pair": "Cr–Cr", "distance_Å": 6.45, "neighbours": 4, "spins": "parallel", "J_meV": 0.06}]}, "structure": {"cell": {"a": 6.455, "b": 11.175, "c": 6.194, "beta": 110.43}, "sites": [["Gd", "2a", 0, 0, 0], ["Cr", "2a", 0, 0.6679, 0], ["Cl", "4c", 0.2203, 0.6685, 0.7661], ["Cl", "4c", 0.2259, 0.8159, 0.2442], ["Cl", "4c", 0.2284, 0.519, 0.241]], "relaxed_in": "r²SCAN+U+rVV10 (U = 1 eV on Cr)", "starting_structure": "a calculated one from the Open Quantum Materials Database"}, "ground_state": {"method": "r²SCAN+U+rVV10", "program": "dft", "energy_above_hull_meV_per_atom": 52, "magnetic_order": "ferrimagnetic", "kind_of_order_is_decided_in_this_method": false}, "notes_on_the_results": {"notes": ["They are fitted to E = −Σ J e·e over pairs of unit vectors, so a positive J favours parallel spins. There are 7 couplings, out to 6.5 Å, which take in those of longer bonds. Of the couplings, 2 are too small to tell from none, and taken as none. The fit has no separate term for 2 bonds within that reach, the shortest at 6.46 Å, so their couplings are either missing or taken in by others. The fit misses the energies by 0.02 meV per spin, where those energies span 1.6 meV per spin. One of the orders lies 0.09 meV per spin below the calculated order.", "All of one atom's couplings add up to: Gd +1.50, Cr +1.61 meV. In such a sum each counts as positive where it favours this order. In the model, parallel spins lie 1.5 meV per spin above this order, with the structure held.", "Cooled in UppASD, the model ends in another collinear order, 0.11 meV per spin below this order. That gain is 12.5% of the cooled state's energy. In that state the Gd–Cr pairs at 6.19 Å that are opposed in this order have a mean cosine of +1.00, and the Cr–Cr pairs at 6.19 Å that are parallel in this order have a mean cosine of −1.00.", "In a classical Monte Carlo (UppASD) the cooled state orders at 4.0 K, against 6.9 K in mean field. Since that state isn't the collinear order that was calculated, neither of its temperatures is given as a value. In a ferrimagnet the Curie–Weiss temperature describes only the susceptibility far above the transition, and says little about the transition itself.", "With the same couplings, quantum spins that all had one S would have mean-field and Curie–Weiss temperatures (S + 1)/S times as large as these classical ones. But the model's moments differ in size, and if the real spins do too, no such factor holds.", "The remaining notes are on the crystal's structure and ground state.", "The magnetic order is undecided, since the lowest states are too close to rank with confidence.", "The gap depends on the order: in r²SCAN+U+rVV10 and on the same k-points, another state, with opposed spins and no net moment, has a gap that is 0.25 eV wider."]}, "run_times": {"this_property": ["r²SCAN+U+rVV10 single point, 13 runs (spin-polarised): from 21 s (8 atoms, 40 k-points) to 51 s (16 atoms, 24 k-points) on 4 vCPUs (Intel Xeon), summing to 7.6 min.", "r²SCAN+U+rVV10 single point, 2 runs (32 atoms, 12 k-points, spin-polarised): 26 to 32 s each on 16 vCPUs (Intel Xeon).", "UppASD, classical Heisenberg Monte Carlo temperature scan with the model's ground state (2 spins and 8 couplings per cell, supercells of some thousands of spins): 23 s on 16 vCPUs (Intel Xeon).", "Together these used 52 vCPU-minutes."]}}